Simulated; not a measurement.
{"material": "amorphous GeO₂ on monolayer MoSe₂", "family": "amorphous insulators on monolayer channels", "design": {"channel": "MoSe2", "host": "Ge", "guest": null, "share": 0.4, "nitrogen": 0}, "what": "one periodic stack of amorphous GeO₂ and monolayer MoSe₂, with two interfaces", "formula": "Mo12Ge45H8O94Se24", "method": "A stack is periodic, with one perfect trigonal prismatic sheet of 12 formula units between the two faces of a film of the insulator. The film was melted and quenched alone by the learned potential PET-MAD, with every mass set to 25 u, and four hydrogens on each face, which extra anions balance (two H₂O in an oxide). Restraints kept it within 21 Å, the anions apart, and each hydrogen on an anion near its face. That potential, with D3's dispersion, laid the sheet on the film and set the stack's height. Then r²SCAN+rVV10 relaxed its atoms for up to about eight steps at Γ, and r²SCAN at one other k-point lined up the sheet and the film's middle by the potentials at their atoms. The insulator's edges are medians over 6 cells of the glass alone, which PET-MAD quenched and r²SCAN relaxed. They are from PBE0 with 1/ε∞ of exact exchange, in one snapshot of PET-MAD's zero-point and 300 K vibrations. The sheet is cut from the 2H crystal, as r²SCAN+rVV10 relaxes that. Its edges are the free sheet's in HSE06, each moved as spin–orbit coupling moves r²SCAN's. The code is our DFT code, but for the crystal, the spin–orbit shifts and the glass's ε∞, which are VASP's.", "check_against_measurements": {"summary": "This method failed its check, against 20 barriers for holes by photoemission on MoS₂ and WS₂ of one or more layers. A change of insulator was 1.31 eV off (root mean square), where 0.5 was allowed and predicting no change gives 1.28. The values were 1.0 eV off, and the worst, one each of TiO₂ and ZnO, 2.5 eV. Three changes of channel on silica were 0.95 eV off, against 0.57. Six conduction edges by internal photoemission were from 0.4 eV too low to 1.4 eV too high. These figures are from before hydrogen was tethered to the anions in the melt. The channel's gap, which the barrier for electrons subtracts, is unchecked, as are the density, the permittivity and the bonds.", "properties": {}}, "caveats": ["The barriers rest on the dipoles of the film's faces, which the potential and the assumed amount of hydrogen set, and the standard errors leave that out. The potential feels no long-range field, and nothing keeps a film unpolarised. So a stack's barriers are for the film's middle, between faces whose own can differ by 2 eV. An insulator that is grown on a sheet may meet it quite differently, and its screening of the sheet's gap isn't included.", "A stack has a gap if r²SCAN gives it over 0.3 eV at its one k-point. The others are averaged in, and the mean is unsound if they are the majority.", "By our own rule, a cell is partly crystallised if its cations' strongest Bragg peak is over half a perfect crystal's. Glassy ones have 0.15 to 0.4 of it, and some lie between.", "The hybrid's gaps of these glasses can miss those of real films by about 2 eV either way. Silica's is 9.9 eV against a measured 8.9 (Afanas'ev and Stesmans, 2000).", "The quick quench leaves defects in some films, such as molecules of water, or silicon with under four anions."], "this_stack": {"electron_barrier_ev": -0.423, "hole_barrier_ev": 5.269, "r2scan_gap_at_one_k_point_ev": 0.878}, "mean_of_all_stacks": {"electron_barrier_ev": 0.182, "hole_barrier_ev": 4.664, "percent_with_a_gap": 81.25}, "partly_crystallised": false, "strongest_bragg_peak_of_the_cations": 0.182, "closest_pair_across_without_hydrogen": {"atoms": "Se–O", "angstrom": 2.98}, "hydrogens_on_no_anion": 0, "oxygens_with_two_or_more_hydrogens": 2, "quench_ps": 15.0, "structure_from_learned_potential": {"lattice_angstrom": [[11.46, 0.0, 0.0], [-5.73, 9.924, 0.0], [0.0, 0.0, 28.771]], "sites_fractional": [["Mo", 0.151, 0.6582, 0.0528], ["Se", 0.8167, 0.3262, 0.9967], ["Se", 0.8171, 0.3248, 0.1107], ["Mo", 0.3173, 0.9909, 0.0521], ["Se", 0.9832, 0.6577, 0.9955], ["Se", 0.9843, 0.6591, 0.1106], ["Mo", 0.1513, 0.1588, 0.0529], ["Se", 0.8177, 0.826, 0.9952], ["Se", 0.8164, 0.8237, 0.1101], ["Mo", 0.3184, 0.4921, 0.0528], ["Se", 0.984, 0.1587, 0.9957], ["Se", 0.9845, 0.1581, 0.1109], ["Mo", 0.4842, 0.8243, 0.0528], ["Se", 0.1504, 0.4903, 0.9957], ["Se", 0.1516, 0.4926, 0.1105], ["Mo", 0.484, 0.3254, 0.0522], ["Se", 0.1503, 0.9921, 0.9949], ["Se", 0.1514, 0.9914, 0.1101], ["Mo", 0.6498, 0.6581, 0.0522], ["Se", 0.3171, 0.3254, 0.995], ["Se", 0.3184, 0.3255, 0.1102], ["Mo", 0.8174, 0.9915, 0.0533], ["Se", 0.4836, 0.6581, 0.9949], ["Se", 0.4847, 0.6585, 0.1102], ["Mo", 0.6507, 0.1579, 0.053], ["Se", 0.3179, 0.8239, 0.9949], ["Se", 0.3173, 0.8249, 0.1098], ["Mo", 0.8163, 0.4918, 0.0535], ["Se", 0.4851, 0.1584, 0.9948], ["Se", 0.4829, 0.1578, 0.1092], ["Mo", 0.9839, 0.8253, 0.0529], ["Se", 0.6513, 0.4916, 0.9949], ["Se", 0.6487, 0.4922, 0.1097], ["Mo", 0.9839, 0.3248, 0.0533], ["Se", 0.6516, 0.9917, 0.9957], ["Se", 0.65, 0.9907, 0.1107], ["O", 0.1765, 0.0576, 0.6167], ["O", 0.3344, 0.0228, 0.5371], ["Ge", 0.7662, 0.1885, 0.8641], ["Ge", 0.4267, 0.8297, 0.7624], ["O", 0.0911, 0.7868, 0.8394], ["Ge", 0.7328, 0.1025, 0.2826], ["O", 0.8408, 0.4412, 0.3775], ["O", 0.8019, 0.0708, 0.7274], ["O", 0.2141, 0.6457, 0.7051], ["O", 0.8948, 0.5095, 0.8471], ["Ge", 0.9584, 0.5907, 0.4033], ["Ge", 0.1196, 0.5129, 0.744], ["Ge", 0.1353, 0.0811, 0.7582], ["O", 0.043, 0.1419, 0.7852], ["Ge", 0.4488, 0.8461, 0.2588], ["Ge", 0.1809, 0.8936, 0.7941], ["O", 0.8142, 0.4512, 0.663], ["O", 0.9519, 0.4077, 0.7308], ["O", 0.4747, 0.5088, 0.7136], ["O", 0.6362, 0.7892, 0.6932], ["O", 0.0287, 0.7105, 0.3585], ["O", 0.3664, 0.8963, 0.2201], ["O", 0.8427, 0.0397, 0.2765], ["O", 0.7738, 0.9227, 0.3712], ["O", 0.2194, 0.5091, 0.3571], ["Ge", 0.3214, 0.1627, 0.5181], ["O", 0.9022, 0.6514, 0.4495], ["Ge", 0.899, 0.0005, 0.3287], ["O", 0.6399, 0.1315, 0.4897], ["O", 0.715, 0.3911, 0.4795], ["O", 0.9652, 0.6534, 0.7379], ["O", 0.771, 0.0181, 0.635], ["Ge", 0.6359, 0.6503, 0.718], ["Ge", 0.7736, 0.2681, 0.3825], ["Ge", 0.9078, 0.445, 0.6155], ["O", 0.7199, 0.4137, 0.7642], ["O", 0.323, 0.0237, 0.693], ["O", 0.8804, 0.8497, 0.5002], ["Ge", 0.9147, 0.7387, 0.3263], ["O", 0.9935, 0.0443, 0.431], ["O", 0.1461, 0.3617, 0.8856], ["O", 0.6091, 0.2095, 0.4027], ["O", 0.1485, 0.1118, 0.5123], ["Ge", 0.0482, 0.8904, 0.6075], ["O", 0.668, 0.7089, 0.434], ["O", 0.8516, 0.2112, 0.8111], ["O", 0.4979, 0.6831, 0.3713], ["O", 0.1335, 0.3354, 0.4328], ["O", 0.1993, 0.4149, 0.7447], ["O", 0.4268, 0.2781, 0.6485], ["O", 0.0856, 0.5331, 0.6209], ["O", 0.2396, 0.739, 0.5137], ["O", 0.5378, 0.9229, 0.8066], ["O", 0.6387, 0.595, 0.2228], ["Ge", 0.6273, 0.9966, 0.5194], ["Ge", 0.3689, 0.5084, 0.7578], ["O", 0.7689, 0.6424, 0.6928], ["Ge", 0.6976, 0.1151, 0.6184], ["O", 0.9189, 0.9233, 0.6975], ["Ge", 0.6427, 0.8888, 0.8415], ["Ge", 0.3706, 0.6167, 0.3296], ["O", 0.8947, 0.6699, 0.2699], ["O", 0.5165, 0.853, 0.4886], ["Ge", 0.4219, 0.9635, 0.6678], ["Ge", 0.4774, 0.6381, 0.5877], ["O", 0.2047, 0.1761, 0.7087], ["Ge", 0.7933, 0.8786, 0.5517], ["O", 0.3756, 0.6325, 0.6342], ["O", 0.0322, 0.7888, 0.6547], ["O", 0.3725, 0.5962, 0.5395], ["O", 0.7808, 0.2218, 0.326], ["O", 0.5277, 0.7716, 0.2271], ["Ge", 0.4832, 0.3643, 0.5965], ["O", 0.5372, 0.533, 0.6059], ["Ge", 0.0432, 0.9804, 0.4756], ["Ge", 0.8512, 0.4844, 0.7224], ["O", 0.5826, 0.0154, 0.5752], ["Ge", 0.6724, 0.743, 0.3692], ["O", 0.9739, 0.9559, 0.2053], ["O", 0.4979, 0.1834, 0.2181], ["O", 0.1352, 0.897, 0.4665], ["Ge", 0.5829, 0.5935, 0.8262], ["O", 0.6802, 0.6749, 0.7773], ["O", 0.0651, 0.8983, 0.7513], ["Ge", 0.5881, 0.2301, 0.4617], ["O", 0.3588, 0.2983, 0.554], ["O", 0.4286, 0.2147, 0.4693], ["O", 0.4164, 0.468, 0.811], ["O", 0.6851, 0.757, 0.3024], ["O", 0.8872, 0.5175, 0.5643], ["O", 0.8866, 0.2724, 0.9067], ["O", 0.5722, 0.1129, 0.654], ["O", 0.4187, 0.6765, 0.7701], ["O", 0.2431, 0.0683, 0.8005], ["Ge", 0.7467, 0.5425, 0.2459], ["O", 0.1461, 0.613, 0.8927], ["Ge", 0.7307, 0.4207, 0.8258], ["O", 0.6267, 0.7839, 0.5701], ["O", 0.4189, 0.5406, 0.2858], ["Ge", 0.239, 0.6585, 0.6445], ["Ge", 0.7363, 0.4639, 0.5346], ["O", 0.6631, 0.3925, 0.2807], ["Ge", 0.1865, 0.5028, 0.4167], ["O", 0.0713, 0.8141, 0.5591], ["Ge", 0.9985, 0.1909, 0.4088], ["O", 0.486, 0.8983, 0.7084], ["O", 0.7433, 0.1945, 0.232], ["O", 0.5859, 0.723, 0.8616], ["O", 0.8357, 0.2712, 0.6037], ["O", 0.076, 0.5606, 0.4307], ["Ge", 0.2009, 0.8653, 0.5186], ["O", 0.8982, 0.8927, 0.5969], ["O", 0.6789, 0.0172, 0.8827], ["O", 0.6157, 0.3482, 0.5735], ["O", 0.566, 0.9827, 0.2922], ["O", 0.7652, 0.445, 0.2007], ["Ge", 0.9399, 0.7754, 0.7053], ["O", 0.339, 0.7328, 0.3001], ["Ge", 0.8713, 0.0896, 0.7823], ["Ge", 0.3663, 0.703, 0.4974], ["O", 0.7901, 0.0138, 0.5246], ["Ge", 0.6681, 0.2936, 0.2336], ["O", 0.2849, 0.8434, 0.7714], ["O", 0.1434, 0.5747, 0.8009], ["O", 0.8582, 0.2109, 0.4189], ["O", 0.6497, 0.5011, 0.8516], ["O", 0.6649, 0.2619, 0.8531], ["O", 0.331, 0.6087, 0.4474], ["Ge", 0.7775, 0.6849, 0.4669], ["O", 0.3088, 0.8319, 0.6301], ["Ge", 0.2818, 0.1327, 0.6646], ["O", 0.7113, 0.6003, 0.5202], ["Ge", 0.5693, 0.6667, 0.2595], ["O", 0.0122, 0.1631, 0.3498], ["O", 0.7949, 0.9366, 0.8127], ["O", 0.7752, 0.6644, 0.3635], ["Ge", 0.7812, 0.9472, 0.687], ["Ge", 0.0643, 0.6209, 0.8422], ["O", 0.9837, 0.9124, 0.3162], ["H", 0.9971, 0.908, 0.2275], ["H", 0.4437, 0.2206, 0.229], ["H", 0.9255, 0.9887, 0.2235], ["H", 0.4083, 0.9942, 0.2197], ["H", 0.1742, 0.4567, 0.8849], ["H", 0.1787, 0.3437, 0.8572], ["H", 0.9777, 0.2969, 0.8956], ["H", 0.105, 0.6245, 0.9203]]}, "structure_after_r2scan": {"lattice_angstrom": [[11.46, 0.0, 0.0], [-5.73, 9.924, 0.0], [0.0, 0.0, 28.771]], "sites_fractional": [["Mo", 0.0427, 0.6096, 0.0534], ["Se", 0.7088, 0.2751, 0.9955], ["Se", 0.7094, 0.2755, 0.1103], ["Mo", 0.2081, 0.9424, 0.0529], ["Se", 0.8764, 0.6094, 0.995], ["Se", 0.8763, 0.6117, 0.1102], ["Mo", 0.0428, 0.109, 0.0536], ["Se", 0.7082, 0.7759, 0.9951], ["Se", 0.7091, 0.7757, 0.1108], ["Mo", 0.2101, 0.4428, 0.054], ["Se", 0.8762, 0.1085, 0.9957], ["Se", 0.8756, 0.1088, 0.1113], ["Mo", 0.3762, 0.7758, 0.0537], ["Se", 0.0441, 0.4423, 0.9965], ["Se", 0.0418, 0.4425, 0.1114], ["Mo", 0.3762, 0.276, 0.0533], ["Se", 0.0426, 0.9437, 0.995], ["Se", 0.042, 0.9417, 0.111], ["Mo", 0.5425, 0.609, 0.0533], ["Se", 0.2096, 0.2761, 0.9961], ["Se", 0.2098, 0.2755, 0.1115], ["Mo", 0.709, 0.9423, 0.0533], ["Se", 0.3755, 0.6089, 0.9958], ["Se", 0.3769, 0.6097, 0.1116], ["Mo", 0.542, 0.1085, 0.0532], ["Se", 0.2098, 0.7764, 0.9959], ["Se", 0.2088, 0.7762, 0.1112], ["Mo", 0.7096, 0.4428, 0.053], ["Se", 0.3757, 0.1093, 0.9953], ["Se", 0.3743, 0.1078, 0.1105], ["Mo", 0.8759, 0.7769, 0.0526], ["Se", 0.5425, 0.4425, 0.9954], ["Se", 0.5436, 0.4425, 0.1111], ["Mo", 0.8761, 0.2753, 0.0532], ["Se", 0.542, 0.9417, 0.9956], ["Se", 0.543, 0.9429, 0.1113], ["O", 0.2084, 0.0767, 0.6174], ["O", 0.3654, 0.0377, 0.5391], ["Ge", 0.7848, 0.2038, 0.8642], ["Ge", 0.462, 0.848, 0.7613], ["O", 0.1159, 0.7968, 0.8372], ["Ge", 0.7627, 0.1176, 0.2818], ["O", 0.857, 0.4472, 0.3811], ["O", 0.8262, 0.0795, 0.731], ["O", 0.2402, 0.6647, 0.7033], ["O", 0.9204, 0.5154, 0.8394], ["Ge", 0.9805, 0.5981, 0.4046], ["Ge", 0.1468, 0.5299, 0.7418], ["Ge", 0.1655, 0.096, 0.7587], ["O", 0.0733, 0.1588, 0.7841], ["Ge", 0.4778, 0.8607, 0.2591], ["Ge", 0.2129, 0.9089, 0.7945], ["O", 0.8451, 0.4708, 0.6605], ["O", 0.9789, 0.4232, 0.7284], ["O", 0.5034, 0.5258, 0.7112], ["O", 0.6674, 0.8051, 0.6898], ["O", 0.0498, 0.7162, 0.3597], ["O", 0.3874, 0.8993, 0.2202], ["O", 0.8685, 0.0496, 0.2771], ["O", 0.8013, 0.9359, 0.3726], ["O", 0.2471, 0.5268, 0.358], ["Ge", 0.3524, 0.1771, 0.5193], ["O", 0.932, 0.6649, 0.4517], ["Ge", 0.9233, 0.0076, 0.3285], ["O", 0.6741, 0.1563, 0.4965], ["O", 0.7401, 0.4066, 0.4785], ["O", 0.994, 0.6676, 0.7369], ["O", 0.8104, 0.0431, 0.6372], ["Ge", 0.6647, 0.6665, 0.7163], ["Ge", 0.8002, 0.275, 0.383], ["Ge", 0.9389, 0.4614, 0.6139], ["O", 0.7422, 0.4285, 0.76], ["O", 0.3536, 0.0378, 0.6924], ["O", 0.9128, 0.864, 0.5015], ["Ge", 0.9337, 0.7433, 0.3275], ["O", 0.0234, 0.0565, 0.4321], ["O", 0.1527, 0.3643, 0.8884], ["O", 0.6356, 0.2085, 0.4049], ["O", 0.1795, 0.1257, 0.5134], ["Ge", 0.0806, 0.9094, 0.6082], ["O", 0.697, 0.7285, 0.4369], ["O", 0.8833, 0.2264, 0.8139], ["O", 0.525, 0.6985, 0.374], ["O", 0.1632, 0.3468, 0.4318], ["O", 0.2276, 0.4327, 0.7409], ["O", 0.4606, 0.294, 0.649], ["O", 0.1168, 0.5486, 0.6188], ["O", 0.2705, 0.7537, 0.5159], ["O", 0.5843, 0.9425, 0.802], ["O", 0.6505, 0.5875, 0.2265], ["Ge", 0.6577, 0.0118, 0.5204], ["Ge", 0.3964, 0.524, 0.7555], ["O", 0.7997, 0.6591, 0.6922], ["Ge", 0.7299, 0.1317, 0.6191], ["O", 0.9502, 0.9403, 0.6985], ["Ge", 0.6748, 0.9051, 0.843], ["Ge", 0.4001, 0.6349, 0.3311], ["O", 0.9108, 0.6644, 0.2735], ["O", 0.5435, 0.8727, 0.4883], ["Ge", 0.4521, 0.9788, 0.6665], ["Ge", 0.5098, 0.6555, 0.5882], ["O", 0.2407, 0.1941, 0.71], ["Ge", 0.8261, 0.8948, 0.5518], ["O", 0.4053, 0.6505, 0.6335], ["O", 0.0624, 0.8058, 0.6548], ["O", 0.4087, 0.6144, 0.5391], ["O", 0.8154, 0.2339, 0.3268], ["O", 0.5625, 0.7886, 0.2298], ["Ge", 0.5157, 0.3809, 0.5972], ["O", 0.5667, 0.5486, 0.6071], ["Ge", 0.0752, 0.9946, 0.4764], ["Ge", 0.8781, 0.5002, 0.7205], ["O", 0.6147, 0.0228, 0.5774], ["Ge", 0.6986, 0.7563, 0.3711], ["O", 0.8722, 0.8602, 0.2127], ["O", 0.5327, 0.1835, 0.2067], ["O", 0.1679, 0.9118, 0.4677], ["Ge", 0.6105, 0.6105, 0.8245], ["O", 0.7072, 0.6964, 0.7755], ["O", 0.1004, 0.9145, 0.7499], ["Ge", 0.6173, 0.242, 0.4625], ["O", 0.3908, 0.3137, 0.5549], ["O", 0.4574, 0.2256, 0.47], ["O", 0.4454, 0.4835, 0.8081], ["O", 0.7152, 0.766, 0.3053], ["O", 0.9189, 0.5309, 0.562], ["O", 0.8921, 0.2986, 0.9085], ["O", 0.6028, 0.1298, 0.6537], ["O", 0.4465, 0.6918, 0.768], ["O", 0.2704, 0.0824, 0.8017], ["Ge", 0.7658, 0.5414, 0.2463], ["O", 0.1708, 0.6207, 0.8898], ["Ge", 0.7532, 0.4324, 0.8219], ["O", 0.6606, 0.7999, 0.571], ["O", 0.4485, 0.5582, 0.2884], ["Ge", 0.2681, 0.6763, 0.6432], ["Ge", 0.7661, 0.4787, 0.5338], ["O", 0.6818, 0.3839, 0.277], ["Ge", 0.2121, 0.5143, 0.4172], ["O", 0.1026, 0.8303, 0.5604], ["Ge", 0.0274, 0.2013, 0.4083], ["O", 0.5132, 0.9082, 0.7057], ["O", 0.7792, 0.2068, 0.2305], ["O", 0.6105, 0.7363, 0.8604], ["O", 0.8663, 0.2871, 0.6028], ["O", 0.0972, 0.5658, 0.432], ["Ge", 0.2322, 0.8803, 0.5201], ["O", 0.932, 0.9144, 0.5973], ["O", 0.6992, 0.0321, 0.8829], ["O", 0.6482, 0.3653, 0.5741], ["O", 0.5943, 0.0025, 0.2912], ["O", 0.7951, 0.4577, 0.199], ["Ge", 0.9707, 0.7919, 0.7057], ["O", 0.3717, 0.7536, 0.3027], ["Ge", 0.9007, 0.1035, 0.7855], ["Ge", 0.3967, 0.7191, 0.4976], ["O", 0.8199, 0.0277, 0.5244], ["Ge", 0.6957, 0.2984, 0.2267], ["O", 0.3268, 0.8708, 0.7726], ["O", 0.1752, 0.5952, 0.7978], ["O", 0.888, 0.222, 0.4198], ["O", 0.6805, 0.5193, 0.8482], ["O", 0.6819, 0.2709, 0.8465], ["O", 0.3555, 0.6216, 0.4485], ["Ge", 0.8063, 0.6989, 0.4673], ["O", 0.3381, 0.8493, 0.6281], ["Ge", 0.3146, 0.1498, 0.6654], ["O", 0.7403, 0.615, 0.5209], ["Ge", 0.6007, 0.6798, 0.2609], ["O", 0.0406, 0.1698, 0.3499], ["O", 0.8326, 0.9543, 0.8178], ["O", 0.8003, 0.6757, 0.3678], ["Ge", 0.8124, 0.9643, 0.6885], ["Ge", 0.0891, 0.6306, 0.8402], ["O", 0.0069, 0.9176, 0.3176], ["H", 0.9561, 0.8697, 0.2236], ["H", 0.4743, 0.2219, 0.2081], ["H", 0.8769, 0.9429, 0.2231], ["H", 0.4341, 0.996, 0.214], ["H", 0.1911, 0.4614, 0.8876], ["H", 0.1888, 0.3415, 0.8619], ["H", 0.9837, 0.3141, 0.9023], ["H", 0.1434, 0.6455, 0.9183]]}, "definitions": "The barrier for holes is the channel's valence edge less the insulator's, and that for electrons is the insulator's conduction edge less the channel's. By our own rule, the glass's valence edge passes over one filled level for every 20 anions, which in oxides usually puts it 0.2 to 0.7 eV under the highest, and with nitrogen can put it further. Its conduction edge passes over up to as many empty levels that are spread over fewer than ten atoms.", "run_times": ["r²SCAN and HSE06 on the channel in our DFT code, 2 runs (3 to 12 atoms): 10 to 58 s each on 16 vCPUs (AMD EPYC).", "melt, quench and vibrations of the glass with PET-MAD, 6 runs (114 atoms): 2,234 to 2,953 s each on 4 vCPUs (AMD EPYC).", "r²SCAN relaxation of the glass in our DFT code, 6 runs (114 atoms): 148 to 634 s each on 16 vCPUs (AMD EPYC, Intel Xeon).", "levels of the glass in our DFT code, once with HSE06 and twice with dielectric-dependent PBE0, 6 runs (114 atoms): 408 to 4,064 s each on 16 vCPUs (AMD EPYC, Intel Xeon).", "melt and quench of the film with PET-MAD, 16 runs (147 atoms): 1,257 to 2,269 s each on 4 vCPUs (AMD EPYC, Intel Xeon).", "relaxation of the sheet on the film with PET-MAD and D3, 16 runs (183 atoms): 307 to 753 s each on 4 vCPUs (AMD EPYC, Intel Xeon).", "r²SCAN+rVV10 relaxation of the stack in our DFT code, 16 runs (183 atoms): 97 to 170 s each on 16 vCPUs (AMD EPYC)."]}